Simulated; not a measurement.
{"film": "amorphous GeS₂", "guest": "Rb", "charge": "0", "method": "Plane-wave PAW DFT in our DFT code, at Γ, in fixed periodic cells with one added atom of the guest. Many starts were proposed by a learned potential, and r²SCAN found every structure here, with a cutoff of 330 eV, coarse grids and a held total spin. Energies are single points at those structures, with a free spin and the program's search for lower electronic states, in r²SCAN, r²SCAN+rVV10 and PBEsol at 570 eV, and in HSE06 and DD-PBE0 at 510 eV. (The cutoffs are smooth, and the program's warnings quote their upper ends, 10% higher.) Another method may prefer another site, spin or path than r²SCAN's. DD-PBE0 is PBE0 with 1/ε∞ of exact exchange, here 0.23. A full shell with a wide gap was tested for a magnetic state only in r²SCAN. There is no spin–orbit coupling, and no thermal or zero-point term. A cell's highest filled and lowest empty Kohn–Sham levels are given where they lie at the guest, shifted for its images, which can put them outside the gap.", "cells": "The film is modelled by 6 periodic cells, with no surface, which were chosen from 10 for a low energy and a wide gap. First a learned NEP potential quenched them from the melt at a median rate of about 0.5 K/ps under 0.3 GPa, and the learned PET-MAD-S 1.6 annealed those. r²SCAN, in an earlier build of our DFT code, then aged each by keeping whichever of over 100 local disturbances lowered it, and r²SCAN+rVV10 relaxed it to zero stress. This record uses 2 of them. ", "check_against_measurements": "This film and charge haven't been checked. In the method's main check, which it missed, singly charged ions' barriers in SiO₂ and As₂Se₃ were about a quarter too low. Six looser comparisons were from 56% too low to 31% too high, and four disputed or doubtful measurements were missed by factors of 2 to 9.", "known_errors": "Cells' barriers scatter by a median 21% of their mean. A missed chain leaves a barrier too high, and a missed site too low. Searched twice as hard from another seed, 11 barriers under 2.8 eV moved by a mean of 7% (37% at worst). Higher ones are usually too high: 11 moved by a mean of 12% (39% at worst), mostly downwards. The RPA, at r²SCAN's structures, differed from 113 full shells' barriers by a mean of 4%, and VASP's r²SCAN from 14 barriers by 1%. In cells four times as large, 9 barriers at charge +1 moved by a mean of 1.4%, and 3 other saddles weren't found again. Real films have rarer and deeper traps, and other defects, than a few small cells do.", "film_alone": {"atoms_in_a_cell": {"Ge": 34, "S": 68}, "density_g_per_cm3": 2.77, "r²SCAN_permittivity_at_Γ_as_a_median_of_three_cells": {"static": 6.29, "optical": 4.33}, "flaws_summed_over_these_cells": {"Ge with 2 bonds": 3, "Ge with 3 bonds": 2}}, "definitions": "A cell's barrier is the highest top on the lowest chain of hops found that takes the guest from its lowest site to a site at least 10 Å away, and counts from the lowest site. The search, in r²SCAN, pulled the guest from the low sites in many directions, ran elastic bands between some of them, converged the saddles that mattered, and relaxed to both sides of each. The other methods were run only at the first site and r²SCAN's one or two highest tops, so they can miss their own highest. It's that atom's own barrier, with no field and no other defect. The charge is the whole cell's, and the barrier has no correction for its images. The film's strain energy is that of its atoms as they stand, with the guest taken away, over the untouched film. Its lasting change compares the last site with the first, each emptied and relaxed. Two of the film's atoms count as bonded up to 0.33 Å over their covalent radii's sum, unless both are Si, Ge, B or P and they share two or more N, O or C neighbours. A bond is listed as broken or made only if their distance also changes by over 0.5 Å, and a metal's contacts with metals, Si or Ge aren't listed.", "mean_barrier_eV": {"r²SCAN": 0.99, "r²SCAN+rVV10": 0.98, "PBEsol": 0.83, "HSE06": 0.95, "DD-PBE0": 0.95}, "methods_spread_percent_of_r²SCAN's": 16, "methods_agree_on_the_cells'_order": true, "rates": {"about": "log₁₀ of the rate a second of such a move, from each method's mean barrier, with an assumed prefactor of 10¹³ a second, no field, and the film and the charge unchanged. An error of 0.2 eV is 1.5 powers of ten at 400 °C.", "100 °C": {"r²SCAN": -0.4, "r²SCAN+rVV10": -0.2, "PBEsol": 1.8, "HSE06": 0.2, "DD-PBE0": 0.2, "r²SCAN's_slowest_and_fastest_cells": [-1.6, 0.9]}, "400 °C": {"r²SCAN": 5.6, "r²SCAN+rVV10": 5.7, "PBEsol": 6.8, "HSE06": 5.9, "DD-PBE0": 5.9, "r²SCAN's_slowest_and_fastest_cells": [4.9, 6.3]}}, "by_cell": {"cell 1": {"search": "3 paths that a learned potential proposed, 167 pulls (6 of them drawing together atoms of the film that had lost a bond) and 8 bands met 50 sites and 27 converged saddles, in 7,387 force calls, of which the last 3,743 gained little or nothing.", "barrier_eV": {"r²SCAN": 1.08, "r²SCAN+rVV10": 1.06, "PBEsol": 0.97, "HSE06": 1.05, "DD-PBE0": 1.05}, "r²SCAN": {"lowest_site": {"film's_bonds_changed": {"broken": {"Ge–S": 2}, "made": {"Ge–S": 1}}, "neighbours_Å": "S 3.23, S 3.34, S 3.36, S 3.42, S 3.44, S 3.46, S 3.48, S 3.60", "guest's_Bader_charge_e": 0.85, "cell's_moment_μB": 1.0, "film's_strain_energy_eV": 1.3, "atoms_within_3.6_Å_of_the_guest_xyz": "S -1.05 -0.50 3.02; S 2.58 0.81 1.96; S 1.66 0.64 -2.85; S -0.43 -2.41 -2.38; S 2.66 -2.11 -0.53; S -0.36 2.49 2.37; S -3.18 1.25 0.68; S 0.08 3.38 -1.23"}, "highest_top": {"distance_from_the_lowest_site_Å": 7.9, "film's_bonds_changed_since_then": {"broken": {"Ge–S": 1}, "made": {"Ge–S": 1}}, "neighbours_Å": "S 3.03, S 3.10, S 3.15, S 3.30, S 3.51, S 3.54, S 3.69", "guest's_Bader_charge_e": 0.85, "cell's_moment_μB": 1.0, "film's_strain_energy_eV": 1.69, "atoms_within_3.6_Å_of_the_guest_xyz": "S -2.97 0.18 -0.57; S 2.39 -1.13 1.62; S -1.05 2.92 -0.53; S 2.19 1.30 -2.09; S 2.07 -1.93 -2.08; S -0.63 -1.68 3.06; Ge 2.37 -2.67 0.01"}, "hops": [{"top_eV": 0.79, "neighbours_at_the_top_Å": "S 3.26, S 3.32, S 3.36, S 3.42, S 3.44, S 3.45, S 3.52, S 3.53", "next_site_eV": 0.05, "neighbours_there_Å": "S 3.30, S 3.31, S 3.37, S 3.42, S 3.44, S 3.50, S 3.52, S 3.53, Ge 3.93", "guest_moves_Å": 0.1, "film's_largest_move_Å": 1.2, "lesser_sites_passed": 1}, {"top_eV": 0.93, "neighbours_at_the_top_Å": "S 3.00, S 3.10, S 3.19, Ge 3.31, S 3.38, S 3.41", "next_site_eV": 0.62, "neighbours_there_Å": "S 3.14, S 3.17, S 3.25, S 3.33, S 3.35, S 3.50, S 3.63", "guest_moves_Å": 5.5, "film's_largest_move_Å": 0.6}, {"top_eV": 1.04, "neighbours_at_the_top_Å": "S 3.10, S 3.10, S 3.16, S 3.40, S 3.58, S 3.66", "next_site_eV": 0.53, "neighbours_there_Å": "S 3.18, S 3.21, S 3.22, S 3.26, S 3.28, S 3.46, S 3.51, S 3.63", "guest_moves_Å": 4.1, "film's_largest_move_Å": 0.8}, {"top_eV": 1.08, "neighbours_at_the_top_Å": "S 3.03, S 3.10, S 3.15, S 3.30, S 3.51, S 3.54, S 3.69", "next_site_eV": 0.58, "neighbours_there_Å": "S 3.17, S 3.24, Ge 3.38, S 3.40, S 3.44, S 3.73, S 3.76", "guest_moves_Å": 6.0, "film's_largest_move_Å": 0.5}], "film's_bonds_changed_at_the_end": {"broken": {"Ge–S": 1}, "made": {"Ge–S": 1}}, "lasting_change_in_the_film_eV": -0.43}}, "cell 2": {"search": "139 pulls and 8 bands met 39 sites and 13 converged saddles, in 5,151 force calls, of which the last 3,715 gained little or nothing.", "barrier_eV": {"r²SCAN": 0.9, "r²SCAN+rVV10": 0.89, "PBEsol": 0.68, "HSE06": 0.85, "DD-PBE0": 0.85}, "r²SCAN": {"lowest_site": {"film's_bonds_changed": "none", "neighbours_Å": "S 3.38, S 3.42, S 3.50, S 3.51, S 3.60, S 3.61, S 3.71, S 3.83", "guest's_Bader_charge_e": 0.88, "cell's_moment_μB": 1.0, "guest's_Hirshfeld_moment_μB": 0.01, "film's_strain_energy_eV": 0.55, "atoms_within_3.6_Å_of_the_guest_xyz": "S -1.60 -2.17 -2.04; S -1.69 1.84 -2.32; S -3.50 -0.08 0.12; S 0.18 1.82 3.00"}, "highest_top": {"distance_from_the_lowest_site_Å": 9.2, "film's_bonds_changed_since_then": "none", "neighbours_Å": "S 3.04, S 3.04, S 3.29, S 3.31, S 3.36", "guest's_Bader_charge_e": 0.85, "cell's_moment_μB": 1.0, "film's_strain_energy_eV": 1.11, "atoms_within_3.6_Å_of_the_guest_xyz": "S 0.99 1.88 2.17; S -0.05 -2.49 -1.75; S -1.63 2.22 -1.81; S -3.30 -0.23 -0.02; S 2.74 -1.05 1.63"}, "hops": [{"top_eV": 0.88, "neighbours_at_the_top_Å": "S 3.04, S 3.07, S 3.14, S 3.16, S 3.55", "next_site_eV": 0.58, "neighbours_there_Å": "S 3.08, S 3.15, S 3.17, S 3.19, S 3.38, S 3.39, S 3.40", "guest_moves_Å": 5.2, "film's_largest_move_Å": 0.8}, {"top_eV": 0.79, "neighbours_at_the_top_Å": "S 3.07, S 3.11, S 3.11, S 3.31, S 3.34", "next_site_eV": 0.38, "neighbours_there_Å": "S 3.34, S 3.37, S 3.41, S 3.41, S 3.50, S 3.55, S 3.82", "guest_moves_Å": 3.6, "film's_largest_move_Å": 0.9}, {"top_eV": 0.52, "neighbours_at_the_top_Å": "S 3.37, S 3.37, S 3.43, S 3.56, S 3.82", "next_site_eV": 0.26, "neighbours_there_Å": "S 3.37, S 3.44, S 3.44, S 3.50, S 3.55, S 3.57, S 3.70, S 3.72", "guest_moves_Å": 3.8, "film's_largest_move_Å": 0.3, "lesser_sites_passed": 1}, {"top_eV": 0.9, "neighbours_at_the_top_Å": "S 3.04, S 3.04, S 3.29, S 3.31, S 3.36", "next_site_eV": 0.63, "neighbours_there_Å": "S 3.11, S 3.17, S 3.21, S 3.21, S 3.43, S 3.44", "guest_moves_Å": 4.2, "film's_largest_move_Å": 1.5}], "film's_bonds_changed_at_the_end": "none", "lasting_change_in_the_film_eV": 0.37}}}, "doubts": ["Some of these results are doubtful; see the notes after them."], "notes_on_the_results": {"doubts": ["At the lowest site in cell 1, in r²SCAN, r²SCAN+rVV10 and PBEsol, a hole lies in the film, or in a new bond between its anions.", "At the lowest site in cell 1, in HSE06 and DD-PBE0, much of the spin lies in the film, away from the guest.", "At the highest top in cell 1, in r²SCAN, r²SCAN+rVV10, PBEsol, HSE06 and DD-PBE0, much of the spin lies in the film, away from the guest.", "At the lowest site in cell 1, the guest binds to or undoes a flaw of the cell's own (Ge with 2 bonds), which may hold some of the charge, and may be rarer in a real film.", "At the lowest site in cell 2, in PBEsol, a hole lies in the film, or in a new bond between its anions.", "At the lowest site in cell 2, in r²SCAN, r²SCAN+rVV10, HSE06 and DD-PBE0, much of the spin lies in the film, away from the guest.", "At the highest top in cell 2, in PBEsol, a hole lies in the film, or in a new bond between its anions.", "At the highest top in cell 2, in r²SCAN, r²SCAN+rVV10, HSE06 and DD-PBE0, much of the spin lies in the film, away from the guest."]}, "run_times": ["further relaxations at one charge, in r²SCAN at the searches' cutoff, in our DFT code, 2 runs (103 atoms): 112 to 144 s each on one H100.", "a stretch of the search for hops, in r²SCAN at the searches' cutoff, in our DFT code, 3 runs (103 atoms): 700 to 1,193 s each on one H100.", "searches for saddles and their ends with a learned potential, and not DFT, 2 runs (103 atoms): 65 to 122 s each on one shared H100.", "saddles from proposed paths, in r²SCAN at the searches' cutoff, in our DFT code (103 atoms): 108 s on one H100.", "single points in r²SCAN, with the search for lower states, in our DFT code, 8 runs (102 to 103 atoms): 134 to 2,451 s each on 8 vCPUs (AMD EPYC 9755).", "single points in r²SCAN, then r²SCAN+rVV10, then PBEsol, with the search for lower states, in our DFT code, 6 runs (103 atoms): 622 to 1,206 s each on 8 vCPUs (AMD EPYC 9755).", "single points in HSE06, then DD-PBE0, with the search for lower states, in our DFT code, 6 runs (103 atoms): 31 to 51 s each on one H100.", "relaxations of the film with the guest taken out, in r²SCAN at the searches' cutoff, in our DFT code, 2 runs (102 atoms): 618 to 822 s each on 4 vCPUs (AMD EPYC 9755)."]}